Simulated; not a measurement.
{"material": "amorphous Hf₄₆Zr₃₆Al₁₈ oxynitride with 13% N", "nominal_atomic_percent": {"Al": 6.44, "Hf": 16.47, "N": 8.35, "O": 55.86, "Zr": 12.89}, "how_its_cells_were_made": "The learned potential PET-MAD-S 1.6 cooled 6 melts of about 101 atoms (starting temperature 4300 to 4400 K) at 95 to 290 K/ps, with its pressure corrected to DFT's, to 45% of their starting temperature, and then to 300 K in a few ps. VASP, in r²SCAN+rVV10 without spin, then relaxed each glass's atoms and volume at 0 K. Springs kept the hot anions from pairing. So fast a quench leaves more disorder than a real glass has, and the composition may really crystallise or unmix.", "cell": "Number 6 of 6. One cell's values scatter about the glass's.", "atoms_in_the_cell": {"Al": 7, "Hf": 17, "N": 9, "O": 57, "Zr": 13}, "structure": {"method": "A learned potential's quench, last relaxed in r²SCAN+rVV10 by our DFT code.", "cubic_cell_side_angstrom": 10.783, "positions_angstrom": {"Al": [[2.13, 3.23, 5.12], [6.32, 10.7, 2.37], [2.85, 10.78, 9.75], [1.28, 4.92, 7.75], [1.01, 9.55, 4.42], [10.41, 0.91, 10.43], [5.23, 6.82, 2.74]], "Hf": [[9.61, 9.61, 7.66], [3.31, 4.31, 2.39], [5.42, 8.22, 8.24], [7.71, 7.1, 10.7], [2.06, 8.9, 7.39], [6.47, 0.14, 5.91], [4.51, 8.95, 0.6], [7.24, 10.28, 9.96], [10.57, 8.16, 10.36], [3.0, 6.43, 5.68], [5.29, 2.01, 0.19], [8.19, 2.19, 7.91], [4.08, 1.57, 7.36], [9.56, 9.41, 2.31], [2.74, 6.8, 9.66], [9.2, 0.99, 4.67], [1.46, 3.19, 10.51]], "N": [[1.98, 6.8, 7.71], [6.15, 8.43, 10.21], [9.65, 0.7, 8.68], [10.16, 2.71, 0.29], [9.04, 2.54, 3.43], [9.57, 2.18, 6.3], [3.36, 8.89, 9.51], [10.2, 5.35, 3.24], [7.18, 0.65, 4.0]], "O": [[3.16, 2.88, 3.71], [4.6, 6.41, 9.07], [8.4, 5.87, 5.59], [6.29, 1.67, 7.21], [4.69, 5.62, 6.3], [7.87, 10.14, 1.56], [5.05, 9.47, 2.72], [9.23, 7.77, 7.03], [7.1, 4.29, 7.11], [3.48, 2.96, 0.76], [3.15, 10.65, 0.78], [6.77, 7.04, 7.32], [5.76, 10.77, 0.51], [10.42, 5.02, 6.93], [7.34, 1.54, 9.77], [6.56, 6.77, 4.16], [0.43, 10.09, 6.32], [0.62, 8.36, 3.09], [8.4, 5.25, 1.05], [4.02, 7.17, 1.33], [6.54, 9.94, 8.03], [8.44, 10.13, 6.03], [8.7, 8.92, 9.62], [1.36, 1.12, 9.89], [5.1, 1.44, 2.37], [6.07, 9.04, 5.35], [5.06, 5.02, 2.82], [0.96, 3.17, 8.39], [10.48, 10.6, 3.72], [1.98, 4.92, 9.56], [0.51, 9.07, 8.74], [1.33, 1.92, 1.88], [9.43, 7.63, 1.27], [9.63, 6.59, 9.52], [4.09, 3.45, 7.83], [2.15, 4.65, 6.15], [1.43, 4.57, 1.39], [4.48, 0.28, 5.75], [4.25, 1.13, 9.38], [7.67, 4.48, 3.75], [5.88, 3.64, 9.96], [1.32, 7.2, 0.39], [4.0, 8.43, 6.73], [2.49, 10.44, 3.84], [10.46, 10.12, 0.56], [6.72, 7.06, 1.7], [8.89, 3.78, 8.79], [5.75, 3.15, 4.89], [2.49, 0.12, 7.91], [8.73, 8.18, 3.77], [6.97, 2.7, 1.26], [4.12, 7.34, 4.12], [2.32, 5.67, 3.65], [2.28, 1.94, 6.26], [2.05, 8.4, 5.35], [0.59, 3.24, 4.36], [7.25, 5.63, 9.47]], "Zr": [[2.98, 1.04, 2.44], [0.7, 1.41, 7.56], [0.91, 6.47, 2.42], [6.32, 4.99, 5.29], [5.47, 4.76, 8.33], [10.58, 3.28, 2.31], [8.27, 6.26, 2.9], [8.03, 3.75, 10.64], [9.67, 4.2, 5.06], [8.69, 5.81, 7.81], [6.83, 2.64, 3.29], [4.09, 9.24, 4.66], [7.76, 7.94, 5.54]]}}, "density": {"method": "The volume that VASP's r²SCAN+rVV10 gave after the learned potential's quench.", "known_error": "It was 4% from the measured density (root mean square) in 45 oxide glasses and dense films.", "g_per_cm3": 7.21}, "thermal_conductivity": {"method": "Calculated by the harmonic theory of Allen and Feldman, in r²SCAN+rVV10 without spin, by our plane-wave PAW DFT code. That relaxed the cell's atoms again at its volume, to 0.003 eV/Å, and found its force constants by perturbation theory, at 500 eV and Γ. They were interpolated to 4×4×4 wavevectors, with the long-ranged forces of the Born charges. A mode's diffusivity sums its couplings to the others by the heat flux, and we gave that sum's delta function a Gaussian's standard deviation of 1.2 meV, which is four spacings of the lower half of the modes. The modes have Bose–Einstein statistics, and the structure is frozen at every temperature. Anharmonicity, the long free paths of sound waves, any electrons' heat and a film's interfaces are left out.", "known_error": "It usually reads low, and it failed its check on films. For about 55 bulk oxide glasses at room temperature, it gave a median 0.8 of the measured value, and 0.65 to 1.1 for eight in ten. About a quarter of those were measured as diffusivities, which we multiplied by our own heat capacities. For 19 oxide and nitride films the median was 0.8 too, but that range was 0.5 to 1.6, and it predicted the changes between one laboratory's films no better than assuming none. In–Zn and In–Ga–Zn oxides read 0.45 to 0.75, and no oxide of Hf or Zr could be checked. Other temperatures are nearly unchecked, and the cold values can be much lower still, as Si₃N₄'s was at 100 K.", "at_300_k_w_per_m_k": 0.865, "along_x_y_and_z_at_300_k_w_per_m_k": [0.812, 0.868, 0.915], "by_temperature_w_per_m_k": {"100 K": 0.402, "150 K": 0.571, "200 K": 0.701, "250 K": 0.796, "300 K": 0.865, "400 K": 0.952, "500 K": 1.0, "600 K": 1.03}}, "dielectric_response": {"method": "Perturbation theory in r²SCAN+rVV10 by our DFT code, on a shifted 2×2×2 mesh, with the ions' part from the harmonic modes at Γ. One soft mode can dominate that part in a cell.", "known_error": "These weren't themselves checked against measurements. In 356 oxide cells both constants were a median 2% above those of a method in VASP, whose static constant erred by about 25% against measured oxides. That one was 1.6 to 1.8 times too high for five of nine films with much La or Zr, and only 0.4 to 0.6 of the four highest measured constants, those of Nb₂O₅, SrTa₂O₆, LaLuO₃ and a bismuth borate.", "electronic_dielectric_constant": 4.7, "static_dielectric_constant": 20.7, "mean_born_charges_e": {"Al": 3.17, "Hf": 4.83, "N": -3.02, "O": -2.5, "Zr": 5.04}}, "notes_on_the_results": {"remarks": ["1 of the 6 melts showed Bragg peaks at first, and ended amorphous only when cooled again, faster."]}, "run_times": ["r²SCAN+rVV10 relaxation, perturbation theory with a field and Allen–Feldman sums in our DFT code (103 atoms): 729 s on 16 vCPUs (AMD EPYC)."]}